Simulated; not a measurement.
{"material": "amorphous Ge₀.₉Zn₀.₁O₁.₉ on GaN", "family": "amorphous insulators on GaN and silicon carbide", "design": {"channel": "GaN", "host": "Ge", "guest": "Zn", "share": 0.1, "nitrogen": 0}, "what": "one cell of amorphous Ge₀.₉Zn₀.₁O₁.₉", "formula": "Zn4Ge36O76", "method": "Quenched from the melt with the learned potential PET-MAD, which also gave the vibrations, and relaxed with its cell in r²SCAN (our DFT code). The gap with vibrations is from one snapshot, so its difference from the gap at rest is noisy. A gap is at Γ. It passes over one filled level for every 20 anions, and up to as many empty ones that are spread over fewer than ten atoms. The optical permittivity is from r²SCAN in VASP.", "check_against_measurements": {"summary": "Barriers for holes were compared with 18 photoemission values from three groups, mostly of simple oxides on GaN. A change of insulator within one group's values was 0.63 eV off, against 1.03 eV for predicting no change, but among the metal oxides alone it was hardly better than predicting no change. Barriers for electrons failed the same check (1.6 eV off, no better than no change), and oxynitrides, the interface's own dipole and the other properties are unchecked.", "properties": {"barrier for holes": {"bar": "missed, with an error in a change of 0.63 eV, where 0.5 was allowed and predicting no change gives 1.03", "least_change_taken_as_resolved": "0.65 eV"}}, "failed": {"barrier for electrons": "an error in a change of 1.63 eV, against a bar of 0.50 and 1.60 for predicting no change"}}, "known_limit": "Against 12 measured cases on GaN and SiC, ten of this method's conduction edges were within about 0.8 eV, as often high as low. MgO's was about 3 eV too low, and that of an oxide of Al and Ti 1.5 eV too high. So a change in the barrier for electrons between insulators was no better than predicting none.", "caveats": ["By our own rule, a cell is partly crystallised if its cations' strongest Bragg peak is over half a perfect crystal's. Glassy ones have 0.15 to 0.4 of it, and some lie between.", "The hybrid's gaps of these glasses can miss those of real films by about 2 eV either way. Silica's is 9.9 eV against a measured 8.9 (Afanas'ev and Stesmans, 2000), and MgO's barriers on GaN are 2.3 eV for holes and 0.1 for electrons, against a measured 1.2 and 2.8 (Supardan and colleagues, 2019)."], "quench_ps": 14.7, "partly_crystallised": false, "density_g_cm3": 3.68, "optical_permittivity_zz": 2.629, "gap_ev": {"r2scan": 3.193, "hse06": 4.425, "dielectric_dependent_pbe0": 6.536, "dielectric_dependent_pbe0_with_vibrations": 6.402}, "cations": {"Ge": {"anions_around": 4.0, "median_bond_angstrom": 1.749}, "Zn": {"anions_around": 3.5, "median_bond_angstrom": 1.957}}, "largest_force_left_ev_angstrom": 0.047, "structure_from_learned_potential": {"lattice_angstrom": [[12.285, 0.0, 0.0], [0.0, 12.285, 0.0], [0.0, 0.0, 12.285]], "sites_fractional": [["O", 0.6614, 0.5257, 0.9942], ["Ge", 0.9669, 0.4381, 0.8003], ["O", 0.49, 0.1315, 0.226], ["O", 0.0383, 0.1741, 0.6716], ["Ge", 0.3522, 0.1275, 0.233], ["O", 0.8848, 0.0914, 0.0218], ["Zn", 0.5215, 0.0974, 0.076], ["O", 0.729, 0.919, 0.001], ["Ge", 0.1681, 0.8123, 0.6299], ["O", 0.0618, 0.1418, 0.4539], ["O", 0.5991, 0.2825, 0.6614], ["Ge", 0.741, 0.4241, 0.9364], ["O", 0.2676, 0.8618, 0.3611], ["Ge", 0.3927, 0.8965, 0.141], ["O", 0.6256, 0.038, 0.5609], ["O", 0.001, 0.5332, 0.0497], ["Ge", 0.9007, 0.9012, 0.4911], ["Ge", 0.5774, 0.6162, 0.7292], ["O", 0.3457, 0.6022, 0.2061], ["Zn", 0.2924, 0.3761, 0.5119], ["O", 0.4734, 0.8564, 0.2539], ["O", 0.0485, 0.0821, 0.2361], ["O", 0.4243, 0.0224, 0.6477], ["O", 0.0385, 0.2999, 0.0751], ["O", 0.0956, 0.5583, 0.5054], ["Ge", 0.9579, 0.0596, 0.8995], ["O", 0.1507, 0.6836, 0.3085], ["O", 0.6857, 0.104, 0.1381], ["Ge", 0.0683, 0.6736, 0.4239], ["O", 0.103, 0.7709, 0.7488], ["O", 0.8233, 0.3737, 0.0442], ["Ge", 0.9794, 0.4972, 0.5637], ["O", 0.6734, 0.1578, 0.377], ["O", 0.6458, 0.3257, 0.2295], ["O", 0.8629, 0.9488, 0.1926], ["O", 0.5463, 0.7092, 0.0751], ["O", 0.0741, 0.5269, 0.8334], ["Ge", 0.9906, 0.8011, 0.8296], ["Ge", 0.9187, 0.0995, 0.6546], ["O", 0.9971, 0.9262, 0.8938], ["O", 0.8217, 0.1597, 0.5707], ["Ge", 0.393, 0.685, 0.5418], ["Ge", 0.7145, 0.2014, 0.2475], ["O", 0.4637, 0.7913, 0.4797], ["Ge", 0.3546, 0.2172, 0.8817], ["Ge", 0.7331, 0.0881, 0.4833], ["Zn", 0.6065, 0.8377, 0.0299], ["O", 0.5256, 0.5106, 0.3041], ["O", 0.9387, 0.6439, 0.3662], ["O", 0.9118, 0.597, 0.6427], ["O", 0.2824, 0.7314, 0.6168], ["Ge", 0.5435, 0.6069, 0.9814], ["O", 0.8349, 0.4768, 0.8391], ["O", 0.8029, 0.9802, 0.4252], ["Ge", 0.7842, 0.0088, 0.0889], ["Ge", 0.238, 0.3475, 0.2192], ["O", 0.2637, 0.1338, 0.3481], ["O", 0.0065, 0.7194, 0.9435], ["O", 0.1187, 0.2967, 0.2809], ["O", 0.4725, 0.6204, 0.636], ["Ge", 0.1005, 0.263, 0.9428], ["Ge", 0.1237, 0.2116, 0.5647], ["O", 0.9947, 0.3149, 0.8651], ["Ge", 0.9472, 0.4153, 0.1004], ["Ge", 0.8253, 0.7085, 0.6522], ["O", 0.3134, 0.4063, 0.3293], ["O", 0.1491, 0.3431, 0.525], ["O", 0.853, 0.215, 0.2452], ["O", 0.5468, 0.6777, 0.8538], ["O", 0.2219, 0.4418, 0.1151], ["O", 0.6408, 0.3763, 0.4604], ["O", 0.95, 0.9669, 0.6085], ["O", 0.2911, 0.1055, 0.8137], ["Ge", 0.3071, 0.552, 0.0775], ["Ge", 0.2907, 0.0562, 0.681], ["O", 0.3055, 0.0071, 0.1699], ["O", 0.0766, 0.7809, 0.5224], ["O", 0.4237, 0.5263, 0.9993], ["O", 0.4355, 0.0075, 0.4173], ["O", 0.8745, 0.094, 0.7906], ["Ge", 0.5621, 0.3438, 0.7846], ["O", 0.0801, 0.1232, 0.9355], ["Ge", 0.3882, 0.531, 0.3214], ["Ge", 0.0813, 0.6009, 0.9554], ["O", 0.2354, 0.295, 0.9234], ["Ge", 0.2013, 0.8033, 0.2469], ["O", 0.2546, 0.164, 0.5954], ["Ge", 0.8826, 0.5133, 0.341], ["O", 0.4709, 0.205, 0.4921], ["O", 0.9471, 0.4391, 0.2387], ["O", 0.2993, 0.238, 0.1557], ["O", 0.6896, 0.673, 0.664], ["Ge", 0.4101, 0.8752, 0.3789], ["O", 0.8352, 0.7823, 0.5308], ["O", 0.9884, 0.4002, 0.6655], ["Ge", 0.5343, 0.3235, 0.5402], ["O", 0.0879, 0.8668, 0.1865], ["O", 0.2146, 0.626, 0.997], ["O", 0.6591, 0.316, 0.888], ["O", 0.1997, 0.9501, 0.6489], ["Zn", 0.9559, 0.1794, 0.1416], ["O", 0.8645, 0.7844, 0.7663], ["O", 0.43, 0.4168, 0.5432], ["Ge", 0.1262, 0.1629, 0.3302], ["O", 0.29, 0.7952, 0.1345], ["O", 0.4228, 0.3155, 0.7987], ["Ge", 0.9913, 0.9468, 0.2504], ["O", 0.5958, 0.4812, 0.7658], ["O", 0.9917, 0.8917, 0.3805], ["O", 0.4839, 0.9392, 0.0424], ["Ge", 0.4906, 0.0704, 0.5311], ["O", 0.8999, 0.4394, 0.4617], ["O", 0.7447, 0.5236, 0.3123], ["Ge", 0.6389, 0.4289, 0.3284], ["O", 0.3437, 0.6007, 0.4371], ["O", 0.4506, 0.181, 0.9721]]}, "structure_after_r2scan": {"lattice_angstrom": [[11.965, -0.355, -0.171], [-0.355, 12.618, -0.22], [-0.171, -0.22, 12.248]], "sites_fractional": [["O", 0.6785, 0.5344, 0.9974], ["Ge", 0.9691, 0.4391, 0.7941], ["O", 0.4865, 0.122, 0.2266], ["O", 0.0497, 0.1745, 0.6825], ["Ge", 0.3458, 0.1258, 0.2325], ["O", 0.886, 0.0819, 0.0284], ["Zn", 0.5154, 0.0889, 0.0742], ["O", 0.7122, 0.9196, 0.9927], ["Ge", 0.168, 0.8205, 0.6253], ["O", 0.0598, 0.1475, 0.4607], ["O", 0.6155, 0.3107, 0.6573], ["Ge", 0.7466, 0.4297, 0.9387], ["O", 0.258, 0.8653, 0.3681], ["Ge", 0.3769, 0.8995, 0.1452], ["O", 0.629, 0.056, 0.5658], ["O", 0.0042, 0.5228, 0.0216], ["Ge", 0.8909, 0.8975, 0.497], ["Ge", 0.5721, 0.6166, 0.7376], ["O", 0.3486, 0.6004, 0.2093], ["Zn", 0.2985, 0.3892, 0.5125], ["O", 0.4644, 0.8697, 0.2582], ["O", 0.0379, 0.0765, 0.2427], ["O", 0.4324, 0.0481, 0.6585], ["O", 0.0409, 0.3007, 0.0708], ["O", 0.0981, 0.5574, 0.5035], ["Ge", 0.9557, 0.051, 0.9051], ["O", 0.1446, 0.6823, 0.3129], ["O", 0.6828, 0.0985, 0.1366], ["Ge", 0.0646, 0.6698, 0.4295], ["O", 0.1194, 0.795, 0.7547], ["O", 0.8246, 0.3751, 0.0447], ["Ge", 0.9774, 0.4917, 0.5565], ["O", 0.686, 0.1566, 0.3749], ["O", 0.6332, 0.3091, 0.2231], ["O", 0.8455, 0.9437, 0.1969], ["O", 0.5503, 0.7039, 0.0837], ["O", 0.0773, 0.5386, 0.8149], ["Ge", 0.0028, 0.801, 0.8357], ["Ge", 0.9256, 0.0961, 0.6605], ["O", 0.9921, 0.9218, 0.9063], ["O", 0.8381, 0.1587, 0.5712], ["Ge", 0.3944, 0.6951, 0.5421], ["Ge", 0.7155, 0.2001, 0.2442], ["O", 0.4653, 0.8001, 0.4799], ["Ge", 0.354, 0.2103, 0.8838], ["Ge", 0.7393, 0.0892, 0.4824], ["Zn", 0.5877, 0.8324, 0.0245], ["O", 0.5274, 0.5004, 0.2931], ["O", 0.9294, 0.6379, 0.3723], ["O", 0.9119, 0.5941, 0.6272], ["O", 0.2734, 0.7361, 0.6008], ["Ge", 0.5549, 0.603, 0.9876], ["O", 0.8361, 0.4737, 0.8344], ["O", 0.7898, 0.9711, 0.4338], ["Ge", 0.7759, 0.0028, 0.0884], ["Ge", 0.2356, 0.3413, 0.218], ["O", 0.2634, 0.1373, 0.351], ["O", 0.034, 0.7227, 0.9455], ["O", 0.1128, 0.2855, 0.277], ["O", 0.4609, 0.6439, 0.6523], ["Ge", 0.1013, 0.2657, 0.9386], ["Ge", 0.1293, 0.2184, 0.5734], ["O", 0.0013, 0.3238, 0.86], ["Ge", 0.9584, 0.4159, 0.0944], ["Ge", 0.8272, 0.6984, 0.6488], ["O", 0.3088, 0.4088, 0.3319], ["O", 0.1543, 0.3478, 0.5378], ["O", 0.8556, 0.2337, 0.2375], ["O", 0.5617, 0.6808, 0.8661], ["O", 0.226, 0.4316, 0.1137], ["O", 0.6515, 0.3811, 0.4485], ["O", 0.9507, 0.9658, 0.6142], ["O", 0.2803, 0.0984, 0.817], ["Ge", 0.3166, 0.5413, 0.0792], ["Ge", 0.2912, 0.064, 0.6794], ["O", 0.2891, 0.0055, 0.1692], ["O", 0.0626, 0.7774, 0.5273], ["O", 0.4354, 0.5139, 0.0051], ["O", 0.4265, 0.013, 0.4292], ["O", 0.8746, 0.0845, 0.7932], ["Ge", 0.5576, 0.3495, 0.7806], ["O", 0.0783, 0.1286, 0.9357], ["Ge", 0.3922, 0.5305, 0.3216], ["Ge", 0.094, 0.6012, 0.9451], ["O", 0.2417, 0.2942, 0.9203], ["Ge", 0.1866, 0.802, 0.2528], ["O", 0.2614, 0.1716, 0.5994], ["Ge", 0.8888, 0.506, 0.3297], ["O", 0.4776, 0.2135, 0.4893], ["O", 0.9766, 0.458, 0.2296], ["O", 0.2981, 0.2345, 0.1582], ["O", 0.691, 0.6471, 0.6643], ["Ge", 0.4052, 0.8828, 0.3853], ["O", 0.8216, 0.7808, 0.5369], ["O", 0.9766, 0.3986, 0.6573], ["Ge", 0.5455, 0.3345, 0.5335], ["O", 0.0704, 0.8602, 0.1937], ["O", 0.2319, 0.6124, 0.993], ["O", 0.6536, 0.3266, 0.8868], ["O", 0.2071, 0.9554, 0.625], ["Zn", 0.9617, 0.1818, 0.1455], ["O", 0.8744, 0.768, 0.769], ["O", 0.4451, 0.4264, 0.5393], ["Ge", 0.1227, 0.161, 0.3367], ["O", 0.2741, 0.7925, 0.1409], ["O", 0.423, 0.2907, 0.7868], ["Ge", 0.9786, 0.9425, 0.2564], ["O", 0.5541, 0.488, 0.7836], ["O", 0.9831, 0.8948, 0.3875], ["O", 0.4681, 0.932, 0.0427], ["Ge", 0.4924, 0.0865, 0.5366], ["O", 0.902, 0.43, 0.4457], ["O", 0.752, 0.5046, 0.2814], ["Ge", 0.6385, 0.4195, 0.3139], ["O", 0.3546, 0.5979, 0.4401], ["O", 0.4497, 0.1799, 0.9787]]}, "run_times": ["r²SCAN and HSE06 on the channel's crystal in our DFT code (4 atoms): 11 s on 16 vCPUs (Intel Xeon).", "melt, quench and vibrations of the glass with PET-MAD, 6 runs (116 atoms): 1,964 to 2,611 s each on 4 vCPUs (AMD EPYC).", "r²SCAN relaxation of the glass in our DFT code, 6 runs (116 atoms): 251 to 923 s each on 16 vCPUs (Intel Xeon).", "levels of the glass in our DFT code, once with HSE06 and twice with dielectric-dependent PBE0, 6 runs (116 atoms): 713 to 1,367 s each on 16 vCPUs (Intel Xeon).", "melt and quench of the insulator on the channel with PET-MAD, 10 runs (296 atoms): 605 to 1,710 s each on 16 vCPUs (AMD EPYC, Intel Xeon).", "r²SCAN relaxation of the stack in our DFT code, 10 runs (386 atoms): 270 to 1,514 s each on 16 vCPUs (Intel Xeon)."]}